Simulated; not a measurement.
{"formula": "Y5RhTe4", "space_group": "I4/mmm", "property": "optical response and colour of a metal", "method": {"name": "r²SCAN+rVV10", "program": "dft", "known_error": "In our tests on 21 metals, its reflectance near 633 nm missed the measured one by 4 percentage points in the median, but by 19 to 28 in copper, TiN and AuAl₂, and in an earlier test by 38 in VN."}, "notes": ["The spectrum is that of independent particles, without local fields or spin–orbit coupling. The free electrons' damping isn't calculated, but taken as 0.1 eV. The transitions between bands are smeared by 0.1 eV, and their lifetimes, which would smooth peaks and dips, are left out.", "A reflectance is a flat surface's at normal incidence, and the colour is that of its mirror reflection in daylight. They and ε are means over polarisations. The film is free-standing and has that mean ε, and the sunlight is AM1.5G. The sphere is far smaller than the wavelength, and a value for a range is a mean over photon energy. The dip is the lowest clear local minimum from 390 to 750 nm, and its place is only rough.", "The lowest plasmon is taken as the first energy at which ε₁ rises through zero with an ε₂ under 2, or under 5 if that zero is sharp. The strongest peak of energy loss can lie far higher. Over 8 eV ε₁ often grazes zero, so the plasmon can be many eV wide, and another zero could have counted. Its energy hasn't been tested against measurement."], "structure": {"cell": {"a": 4.255, "c": 30.83}, "sites": [["Y", "2a", 0, 0, 0], ["Y", "4e", 0, 0, 0.2096], ["Y", "4e", 0, 0, 0.4178], ["Rh", "2b", 0, 0, 0.5], ["Te", "4e", 0, 0, 0.104], ["Te", "4e", 0, 0, 0.3095]], "relaxed_in": "r²SCAN+rVV10", "starting_structure": "a calculated one from the Alexandria database"}, "values": {"unscreened_plasma_energy_of_free_electrons_eV": 3.19, "least_unscreened_plasma_energy_over_polarisations_eV": 0.91, "polarisation_of_plasmon_and_onset": "across c", "lowest_plasmon_eV": 15.12, "interband_onset_eV": null, "reflectance_percent": {"450 nm": 34, "550 nm": 26, "633 nm": 22, "650 nm": 22}, "permittivity_at_633_nm": {"ε1": 5.4, "ε2": 4.8}, "dip_in_reflectance": {"wavelength_nm": 680, "reflectance_percent": 21}, "interband_ε2": {"0.5 eV": 22, "0.75 eV": 16, "1 eV": 12, "1.25 eV": 5.9, "1.5 eV": 4.6, "2 eV": 4.4, "3 eV": 11, "5 eV": 8.7}, "colour_CIELAB": {"L*": 57, "a*": -1, "b*": -12, "C*": 12}, "sunlight_absorbed_by_an_opaque_piece_percent": 60, "daylight_through_a_10_nm_film_percent": 59, "width_of_hyperbolic_range_eV": 0.29, "absorption_of_a_small_sphere_in_water_um2_per_um3": {"400 to 700 nm": 9.4, "700 to 1350 nm": 15}, "mean_interband_ε2_from_800_to_2500_nm": 11}, "ground_state": {"method": "r²SCAN+rVV10", "program": "dft", "energy_above_hull_meV_per_atom": 67, "magnetic_order": "none"}, "notes_on_the_results": {"notes": ["The free electrons' plasma energy is 3.19 eV (3.9 across c and 0.9 along c). The plasmon is given for light polarised across c, where the crystal conducts best. That polarisation's ε₁ first rises through zero at 1.65 eV, but with an ε₂ of 2.9 that is too damped to count as a plasmon. With such a loss a zero counts only if its width is under a fifth of its energy, and this one's width is 0.44 eV. The lowest zero that is sharp, or has little loss, is the plasmon at 15.12 eV.", "Up to 8 eV, the mean ε₂ of the transitions between bands has local peaks of 11 at 3.1 eV and 12 at 4.6 eV. For light polarised across c, the ε₂ of the transitions between bands is already over 1 at 0.3 eV, the lowest energy that is looked at, so no onset is given. A clear window, in which it stays under 1 just above the plasmon, is looked for only where the plasmon lies under 5 eV.", "At 633 nm, by axis, ε is 3.6 + 2.5i across c and 9.0 + 9.4i along c. Depending on the polarisation, it reflects 15% across c and 36% along c, a contrast of 21 points.", "Between 0.5 and 5 eV, a small sphere of it in water absorbs with its most prominent peak at 1.47 eV, where its cross-section for each volume is 28 μm² per μm³ and ε is −2.7 + 3.8i for the polarisation that absorbs most. By 5 eV that cross-section has risen further, to 44. The sphere's plasmon needs ε₁ near −3.5 and a small ε₂.", "From 1.10 eV to 1.39 eV the crystal is hyperbolic: ε₁ is negative for one polarisation and positive for another, and in both larger in size than ε₂. The loss matters least at 1.24 eV, where ε is −8.4 + 6.4i across c and 10 + 6.8i along c. Its lower end is set by the negative ε₁, and just beyond it ε is −12 + 12i across c. Its upper end is set by the negative ε₁, and just beyond it ε is −4.1 + 4.2i across c."]}, "run_times": {"this_property": ["r²SCAN+rVV10 single point with independent-particle optics (10 atoms, 200 k-points, 177 bands, k·p interpolation between the k-points): 1.7 min on 4 vCPUs (AMD EPYC)."]}}